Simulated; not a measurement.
{"formula": "La2Zn2Ge", "space_group": "C2/m", "property": "electric field gradients and quadrupole couplings", "method": {"name": "r²SCAN", "program": "dft", "known_error": "In our tests on 74 crystals, none a known magnet or with a U, 83 quadrupole couplings lay typically 10% from the measured ones, but small ones can be far off, and in four salts with nearly degenerate d orbitals Fe's Mössbauer splittings were mostly 1.6 to 3 times too large."}, "notes": ["The gradients are for atoms at rest. Vzz is the tensor's principal value of largest size. A coupling is the size of eQVzz/h, for the isotope's tabulated quadrupole moment Q (Stone, IAEA, INDC(NDS)-0833, 2021). A site's number counts its element's sites in the structure's order.", "The gradients are those of the magnetic state, whose order, uneven filling of the orbitals or slight distortion can give a site a gradient or an asymmetry that the structure's symmetry forbids. Where it makes a site's atoms differ, the largest is given. An NQR line leaves out the hyperfine field of that order, which would split it."], "caution": "Some of these results are doubtful; see the notes after them.", "values": {"sites": {"La1": {"Vzz_1e21_V_per_m2": 8.72, "asymmetry": 0.39, "Vzz_axis": "towards a neighbouring Zn", "isotope": "139La", "quadrupole_coupling_size_MHz": 43.4, "highest_NQR_line_MHz": 9.17}, "La2": {"Vzz_1e21_V_per_m2": 3.19, "asymmetry": 0.29, "Vzz_axis": "at 87° to its shortest bond (to Ge)", "isotope": "139La", "quadrupole_coupling_size_MHz": 15.9, "highest_NQR_line_MHz": 3.37}, "Zn1": {"Vzz_1e21_V_per_m2": 5.08, "asymmetry": 0.5, "isotope": "67Zn", "quadrupole_coupling_size_MHz": 15.0, "highest_NQR_line_MHz": 4.3}, "Zn2": {"Vzz_1e21_V_per_m2": 3.61, "asymmetry": 0.88, "isotope": "67Zn", "quadrupole_coupling_size_MHz": 10.6, "highest_NQR_line_MHz": 2.87}, "Ge": {"Vzz_1e21_V_per_m2": -3.69, "asymmetry": 0.89, "isotope": "73Ge", "quadrupole_coupling_size_MHz": 17.5, "highest_NQR_line_MHz": 2.72}}}, "structure": {"cell": {"a": 11.536, "b": 4.216, "c": 11.445, "beta": 114.75}, "sites": [["La", "4i", 0.097, 0, 0.3975], ["La", "4i", 0.2992, 0, 0.8616], ["Zn", "4i", 0.0317, 0, 0.9104], ["Zn", "4i", 0.3684, 0, 0.3761], ["Ge", "4i", 0.4264, 0, 0.1815]], "relaxed_in": "r²SCAN", "starting_structure": "a calculated one from the Alexandria database"}, "ground_state": {"method": "r²SCAN", "program": "dft", "energy_above_hull_meV_per_atom": 74, "magnetic_order": "ferromagnetic", "kind_of_order_is_decided_in_this_method": false}, "notes_on_the_results": {"notes": ["At Zn1, Zn2 and Ge, a coarser mesh of k-points may change the gradient by up to a quarter, or by 0.04 × 10²¹ V/m² where it is small.", "Where the asymmetry is near 1, Vzz's sign and axis say little.", "The remaining notes are on the crystal's structure and ground state.", "The magnetic order is undecided, since the lowest states are too close to rank with confidence. DFT often gives a metal weak moments that the real one lacks, so this one's may not be real."]}, "run_times": {"this_property": ["r²SCAN single point with electric field gradients, with its SCF unconverged (10 atoms, 1,680 k-points, spin-polarised): 9.6 min on 16 vCPUs (AMD EPYC).", "r²SCAN single point with electric field gradients, 2 runs (10 atoms, spin-polarised): 2.1 min (864 k-points) and 5.1 min (1,680 k-points) on 16 vCPUs (AMD EPYC).", "Together these used 4.5 vCPU-hours."]}}